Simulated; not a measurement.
{"formula": "Pb3MgTa2O9", "space_group": "P-3m1", "property": "band gap", "method": {"name": "HSE06, without phonons or spin–orbit coupling, but for the values that name the coupling", "program": "dft", "known_error": "In our tests on 25 oxides of early transition metals to which it gave 2 to 4 eV, HSE06 missed the measured gap, mostly an edge of absorption, by 0.4 eV on average, and was usually too wide."}, "notes": ["The change that spin–orbit coupling makes to the gap is from HSE06 made self-consistent with it."], "structure": {"cell": {"a": 5.688, "c": 6.991}, "sites": [["Pb", "1a", 0, 0, 0], ["Pb", "2d", "1/3", "2/3", 0.347], ["Mg", "1b", 0, 0, 0.5], ["Ta", "2d", "1/3", "2/3", 0.8239], ["O", "3e", 0.5, 0, 0], ["O", "6i", 0.1701, 0.8299, 0.6719]], "relaxed_in": "r²SCAN", "starting_structure": "a calculated one from the Open Quantum Materials Database"}, "values": {"band_gap_eV": 3.74, "gap_type": "direct", "valence_top_at": "L", "conduction_bottom_at": "L", "least_direct_gap_eV": 3.74, "band_gap_with_spin_orbit_eV": 3.35, "least_direct_gap_with_spin_orbit_eV": 3.35}, "ground_state": {"method": "r²SCAN", "program": "dft", "energy_above_hull_meV_per_atom": 37, "band_gap_eV": 3.17, "band_gap_with_spin_orbit_eV": 2.76, "magnetic_order": "none"}, "run_times": {"this_property": ["HSE06 single point with band energies, 2 runs (15 atoms): 14 s (18 k-points, bands at 1 k-point) and 19 s (36 k-points, bands at 2 k-points) on 16 vCPUs (Intel Xeon).", "HSE06+SOC single point with band energies (15 atoms, 18 k-points, bands at 1 k-point): 65 s on 16 vCPUs (Intel Xeon).", "Together these used 26 vCPU-minutes."]}}